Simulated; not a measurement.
{"formula": "C12H12CdO6", "space_group": "C222_1", "property": "surface energy and band edges", "of": {"face": "(0 1 1)", "termination": "H, with HO at 0.19 Å beneath it as cut"}, "method": {"name": "r²SCAN+rVV10 on a slab, with HSE06 for the band edges that are marked so", "program": "dft", "known_error": "In our tests on ten faces, ionisation energies were on average 0.4 eV off in HSE06 and 0.8 in r²SCAN, and up to 1.1 and 1.7 too low (MgO), and seven faces' affinities 0.3 and 0.4 eV off on average, and up to 0.9 and 1.2; the surface energy is untested."}, "notes": ["Layers, chains or molecules can stay where the learned potential left them, with forces under the limit, so the outer atoms' moves are unsure.", "The cut breaks 1.7 C–C (1.46 Å) and 1.7 H–C (1.09 Å) bonds per nm², besides 3.4 H···O (1.69 Å) hydrogen bonds, for the two new faces together.", "The slab is bare and stoichiometric. A learned potential (PET-OMat) chose its cut and starting positions, from which r²SCAN+rVV10 relaxed it, with its middle held. A reconstruction may have been missed.", "The remaining notes are on the crystal's structure and ground state.", "The gap in r²SCAN+rVV10 is typically 20 to 30% too narrow, by our tests."], "caution": "Some of these results are doubtful; see the notes after them.", "values": {"surface_energy_J_per_m2": 0.46, "ionisation_energy_eV": 5.84, "electron_affinity_eV": 3.25, "ionisation_energy_hse06_eV": 6.18, "electron_affinity_hse06_eV": 2.88, "gap_at_face_eV": 2.6, "tensile_surface_stress_averaged_over_directions_N_per_m": 0.2, "outer_atoms_move_out_from_slab_middle_A": {"H": -0.25}}, "structure": {"cell": {"a": 5.301, "b": 11.944, "c": 18.609}, "sites": [["Cd", "4a", 0.0508, 0, 0], ["H", "4b", 0, 0.5374, 0.25], ["H", "4b", 0, 0.951, 0.25], ["H", "8c", 0.0661, 0.2276, 0.1241], ["H", "8c", 0.0055, 0.4299, 0.5696], ["H", "8c", 0.1406, 0.3141, 0.5462], ["H", "8c", 0.1751, 0.4549, 0.3406], ["H", "8c", 0.2115, 0.1379, 0.3294], ["C", "4b", 0, 0.628, 0.25], ["C", "4b", 0, 0.8599, 0.25], ["C", "8c", 0.0377, 0.3174, 0.1242], ["C", "8c", 0.1649, 0.3147, 0.7945], ["C", "8c", 0.1684, 0.1974, 0.7948], ["C", "8c", 0.1528, 0.3644, 0.339], ["C", "8c", 0.2245, 0.3803, 0.0826], ["O", "8c", 0.1259, 0.173, 0.5418], ["O", "8c", 0.1667, 0.3948, 0.5562], ["O", "8c", 0.2416, 0.4867, 0.0877]], "relaxed_in": "r²SCAN+rVV10", "starting_structure": "a measured one from the Crystallography Open Database", "slab": {"atoms": 248, "thickness_A": 20.1, "surface_cell": {"a": 5.3, "b": 22.11, "gamma": 90.0}}}, "ground_state": {"method": "r²SCAN+rVV10", "program": "dft", "energy_above_hull_meV_per_atom": 153, "magnetic_order": "none"}, "notes_on_the_results": {"notes": ["Relaxing forms new H–C bonds of 1.10 Å in place of severed ones.", "It moves H atoms by up to 3.4 Å, so the values are of a face that has rearranged, and may no longer end as it was cut.", "Another cut of this face, which the learned potential puts about as low or lower, wasn't calculated to the end or failed a check.", "The remaining notes are on the crystal's structure and ground state.", "Its volume ends 6% smaller than in the measured structure from which it began. The calculation leaves out thermal and zero-point expansion."]}, "run_times": {"this_property": ["The learned potential PET-OMat, first guess at the structure, which DFT may not use (62 atoms): 18 s on 4 vCPUs (Intel Xeon).", "The learned potential PET-OMat, screening and relaxations of candidate slabs, 8 runs: from 7 s (at most 128 atoms) to 12 min (at most 200 atoms, 8 faces) on 16 vCPUs, summing to 48 min.", "r²SCAN+rVV10 single point, 14 runs: from 17 s (62 atoms, 20 k-points) to 13 min (248 atoms, 33 k-points, cell with vacuum) on 16 vCPUs (Intel Xeon), summing to 38 min.", "r²SCAN+rVV10 single point (310 atoms, 33 k-points, cell with vacuum): 21 min on 32 vCPUs (Intel Xeon).", "r²SCAN+rVV10 relaxation in a fixed cell, 4 runs (4 k-points, cell with vacuum): from 2.8 min (186 atoms, 17 steps) to 8.3 min (186 atoms, 24 steps) on 16 vCPUs (Intel Xeon), summing to 18 min.", "r²SCAN+rVV10 single point with band energies, 3 runs: from 14 s (62 atoms, 20 k-points, bands at 1 k-point) to 3.6 min (248 atoms, 4 k-points, bands at 13 k-points, cell with vacuum) on 16 vCPUs (Intel Xeon), summing to 4.1 min.", "HSE06 single point with band energies (62 atoms, 20 k-points, bands at 2 k-points): 45 s on 32 vCPUs (Intel Xeon).", "HSE06 single point (186 atoms, 3 k-points, cell with vacuum): 7.3 min on 16 vCPUs (Intel Xeon).", "Together these used 42 vCPU-hours.", "These runs were for 5 cuts of its faces together."]}}